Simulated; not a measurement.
{"formula": "Yb3SiO", "space_group": "Pnma", "property": "electric field gradients and quadrupole couplings", "method": {"name": "r²SCAN", "program": "dft", "known_error": "In our tests on 74 crystals, 83 quadrupole couplings of various elements lay typically 10% from the measured ones, and within 25% four times in five, though small ones can be far off."}, "notes": ["The gradients are for atoms at rest. Vzz is the tensor's principal value of largest size. A coupling is the size of eQVzz/h, for the isotope's tabulated quadrupole moment Q (Stone, IAEA, INDC(NDS)-0833, 2021). A site's number counts its element's sites in the structure's order.", "Spin–orbit coupling is left out, which can move the gradients at and beside Yb. In our tests it moved some heavy elements' by next to nothing, and Bi's in Bi₂Se₃ by over half.", "The remaining notes are on the crystal's structure and ground state.", "r²SCAN binds trivalent Yb too weakly, by about 0.6 eV for each Yb atom beyond its usual error, and divalent YbCl₂ by 0.4, in our tests against measurement."], "caution": "Some of these results are doubtful; see the notes after them.", "values": {"sites": {"Yb1": {"Vzz_1e21_V_per_m2": null}, "Yb2": {"Vzz_1e21_V_per_m2": null}, "Si": {"Vzz_1e21_V_per_m2": 1.81, "asymmetry": 0.66}, "O": {"Vzz_1e21_V_per_m2": 0.26, "asymmetry": 0.28, "Vzz_axis": "at 60° to its shortest bond (to Yb)", "isotope": "17O", "quadrupole_coupling_size_MHz": 0.162, "highest_NQR_line_MHz": 0.048}}}, "structure": {"cell": {"a": 6.568, "b": 9.365, "c": 6.519}, "sites": [["Yb", "4c", 0.0062, 0.25, 0.048], ["Yb", "8d", 0.2094, 0.0245, 0.7091], ["Si", "4c", 0.4718, 0.25, 0.9923], ["O", "4a", 0, 0, 0]], "relaxed_in": "r²SCAN", "starting_structure": "a calculated one from the Materials Project"}, "ground_state": {"method": "r²SCAN", "program": "dft", "energy_above_hull_meV_per_atom": 0, "magnetic_order": "none"}, "notes_on_the_results": {"notes": ["In 10²¹ V/m², Vzz comes out as −18.0 (asymmetry 0.28) at Yb1 and −16.2 (asymmetry 0.26) at Yb2. That isn't given as a value, since the f shell may be partly filled, and this calculation can't be relied on for which of its orbitals are filled.", "By Löwdin's projections, O's p orbital along the axis of Vzz holds 1.64 electrons, and the two across it 1.65 each on average. These counts move charge from anions to cations, so they compare only between sites with like neighbours, and to about 0.03 electron. In our tests an imbalance of under 0.2 electron followed the gradient poorly.", "At Si, a coarser mesh of k-points may change the gradient by up to a quarter, or by 0.04 × 10²¹ V/m² where it is small.", "The remaining notes are on the crystal's structure and ground state.", "r²SCAN puts ytterbium's filled 4f states too high, which often closes a gap. In that functional the crystal's electrons nearly fill whole bands, so the real one may well be a semiconductor.", "Spin–orbit coupling takes the ground state's density of states at the Fermi level from 0.35 to 5.04 per eV per atom. So large a change may come from a sharp peak, and is then unreliable."]}, "run_times": {"this_property": ["r²SCAN single point with electric field gradients, 2 runs (20 atoms): 36 s (216 k-points) and 65 s (490 k-points) on 16 vCPUs (AMD EPYC).", "r²SCAN single point (20 atoms, 216 k-points): 45 s on 16 vCPUs (AMD EPYC).", "Together these used 39 vCPU-minutes."]}}